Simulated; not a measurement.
{"step": "CCCCC* → CCCC* + C*", "face": "Ir(211)", "about": "Part of a survey of atoms and small clusters of C, B, Si and P, some with N or O, which a precursor or co-reactant might leave in the thermal atomic layer deposition of Ir on itself. The slab was cut from the crystal at rev-vdW-DF2's lattice (a = 3.859 Å), and is 8.5 Å thick, with its lowest 50% of atoms held. It has (111) terraces three atoms wide, between (100) steps. In rev-vdW-DF2's tests of this slab with Cl, CO and an adatom, a finer k-mesh than the energies' moved an energy of adsorption by up to 0.008 eV (0.4%), a wider cell (where the site was the same) by 0.009 eV (0.5%), and more held layers by 0.02 eV (1.2%), where the percentages are of those energies' mean size.", "method": "Plane-wave PAW DFT in our DFT code. rev-vdW-DF2 made the structures and vibrations, from starts that learned potentials proposed, and r²SCAN+rVV10, optB88-vdW and RPBE are single points on those structures. optB88-vdW is close kin to rev-vdW-DF2, so their agreement shows little, and RPBE has no dispersion, so it binds large fragments too weakly. A star marks what is adsorbed. Each fragment is alone in its cell on a clean face, where a film that grows is crowded and rough. Energies are electronic, with no zero-point energy unless they say so. The slab is Ir72, with its lowest 36 atoms held, in a cell of 1.09 nm² by 25 Å, with a dipole correction. Its k-mesh is 2×2 shifted for structures and 3×3 shifted for energies, which are extrapolated from a Gaussian smearing of 0.2 eV. Each energy had a search for lower electronic states. rev-vdW-DF2's also tested for a magnet, and the other methods have spin only where it found one. Wavenumbers are with the slab held still, so by the reduced mass the stretch of a bond to one of its atoms is too low, by up to about half where that atom is much the lighter. Reactants and products are each at their lowest found, and apart, from runs that aren't among those timed here. Atoms count as bonded within 1.22 times the sum of their covalent radii plus 0.1 Å, and hollows of different stacking aren't told apart.", "search": "The learned potential PET-MAD began 18 scans and 40 guesses with the bonds half made, and refined the lowest, which it also tried at 24 other places. Another learned potential climbed from 32 copies of the lowest tops. DFT tried 3 of the lowest paths, and a lower one may exist. Moves between sites and conformers are taken to be faster than the step. One calculator jumped between all these structures, which is the likely cause of any warning on its trajectory's energy.", "known_errors": ["Against 15 barriers of small molecules on Ru, Rh, Ir and NiAl, derived from measurements (three are those of functionals that match molecular beams, one of them RPBE), the mean absolute error was 0.41 eV (46% of the mean size) in rev-vdW-DF2, 0.50 (55%) in r²SCAN+rVV10, 0.35 (39%) in optB88-vdW and 0.16 (18%) in RPBE. On average rev-vdW-DF2 put the 7 from the gas 0.56 eV (77%) too low, the 5 splittings on the surface 0.29 eV (31%) too low and the 3 recombinations 0.28 eV (22%) too high. In rev-vdW-DF2, 29 differences between them of over 0.2 eV (0.87 on average) were 58% off, and 86% had the right sign. So rev-vdW-DF2 missed our pass mark (0.2 eV and 25%, with differences under 50% off and 85% right in sign). RPBE met it. Trends between faces are barely tested. No measured case had a halogen, a precursor or a large ligand, or was on Mo or a silicide.", "No measured case had B, Si, P, a bare cluster or a C–C scission, and the error in an energy of formation grows with each atom.", "A random 162 steps were searched again on PET-MAD alone, about three times as hard and from another seed. In rev-vdW-DF2 its top was over 0.1 eV lower (about 14% of a typical barrier) in 24, and that much higher in 11. Only 10 of the lower ones were converged saddles that lead to the products, and those were at most 0.5 eV lower.", "As a test of the program alone, VASP made r²SCAN+rVV10 single points on the same structures for 1099 steps of smaller fragments without spin. Its barriers differed from our DFT code's by a mean 0.004 eV (0.6% of their mean size), and by at most 0.03."], "outcome": "The top is a saddle that was converged on DFT's forces, with a negative curvature along its mode. DFT relaxations from its two sides gave the structures before and after it. Those could stop at 0.05 eV/Å, so either may be a shelf and no true minimum.", "top_above_the_reactants_eV": {"rev-vdW-DF2": 1.36, "r²SCAN+rVV10": 1.38, "optB88-vdW": 1.41, "RPBE": 1.46, "range": "0.10 eV, 7% of their mean size (0.05 eV without RPBE)"}, "reaction_energy_eV": {"rev-vdW-DF2": -0.45, "r²SCAN+rVV10": -0.68, "optB88-vdW": -0.05, "RPBE": -0.09, "range": "0.63 eV, 198% of their mean size (0.63 eV without RPBE)", "signs": "agree"}, "rates": {"about": "By transition-state theory, at kT/h over the highest in free energy of the top and the two sides, with no tunnelling, diffusion or count of equivalent paths. Where two fragments meet, a constant is per site, and is to be multiplied by both coverages. The adsorbate's atoms vibrate harmonically on a rigid slab, with imaginary modes and those under 50 cm⁻¹ raised to that, which understates the entropy of what is loosely bound.", "°C": [200, 300, 400], "forward": {"rev-vdW-DF2_zero_point_change_to_the_top_eV": -0.05, "rev-vdW-DF2_prefactor_over_the_top_at_300_°C_per_s": "3.8e+12", "log10_rate_constant_per_s": {"rev-vdW-DF2": [-1.4, 1.1, 2.8], "r²SCAN+rVV10": [-1.6, 0.9, 2.6], "optB88-vdW": [-1.9, 0.7, 2.5], "RPBE": [-2.5, 0.2, 2.0], "range": [1.1, 0.9, 0.8], "range_without_RPBE": [0.5, 0.4, 0.3]}}, "backward": {"rev-vdW-DF2_zero_point_change_to_the_top_eV": -0.01, "rev-vdW-DF2_prefactor_over_the_top_at_300_°C_per_s": "2.6e+13", "log10_rate_constant_per_s": {"rev-vdW-DF2": [-5.9, -2.4, 0.0], "r²SCAN+rVV10": [-8.5, -4.6, -1.9], "optB88-vdW": [-2.0, 0.8, 2.7], "RPBE": [-3.1, -0.2, 1.9], "range": [6.5, 5.4, 4.6], "range_without_RPBE": [6.5, 5.4, 4.6]}}}, "in_rev-vdW-DF2": {"apart": {"CCCCC*": "C to 3 Ir; C to 1 Ir; C to 2 Ir", "C*": "C to 3 Ir", "CCCC*": "C to 4 Ir; C to 2 Ir (×3)"}, "along_the_path": {"before": {"eV_against_the_top_on_the_structures_mesh": -0.74, "parting_C1–C2_Å": 1.44, "bonded": "C to 3 Ir; C to 2 Ir (×2)"}, "top": {"eV_against_the_top_on_the_structures_mesh": 0.0, "parting_C1–C2_Å": 2.01, "bonded": "C to 3 Ir; C to 2 Ir (×2)"}, "after": {"eV_against_the_top_on_the_structures_mesh": -0.92, "parting_C1–C2_Å": 2.96, "bonded": "C to 3 Ir (×2); C to 1 Ir; C to 2 Ir"}}, "at_the_top": {"bonds_to_the_slab_Å": {"C1–Ir(s)": [1.91, 1.96, 2.04], "C2–Ir(s)": [2.0, 2.13], "C5–Ir(s)": [1.96, 2.02]}, "own_bonds_Å": {"C2–C3": 1.34, "C3–C4": 1.28, "C4–C5": 1.34}, "bader_charge_e": -1.04, "bader_charges_e": {"C1": -0.46, "C2": -0.17, "C3": -0.07, "C4": -0.07, "C5": -0.26}, "work_function_eV": {"clean": 5.53, "with_it": 5.59}, "d_band_centre_of_the_bonded_atoms_when_clean_eV": -2.03, "largest_move_of_a_slab_atom_Å": 0.42, "wavenumbers_cm-1": "403i 190 231 287 326 367 386 413 433 475 513 617 1024 1470 1751", "structure_Å": "C1 0.00 0.00 0.77; C2 -0.12 -2.01 0.89; C3 -1.13 -2.47 1.64; C4 -2.20 -3.15 1.79; C5 -3.28 -3.72 1.25; Ir(s) -1.06 -0.95 -0.70; Ir(s) -0.68 1.70 0.08; Ir(s) 1.80 0.00 0.13; Ir(s) 1.11 -2.65 -0.55; Ir(s) -4.87 -3.49 0.12; Ir(s) -2.78 -5.28 0.08"}}, "run_times": ["a search for a fragment's poses with the learned potential PET-MAD (77 atoms): 681 s on 16 vCPUs (Intel Xeon).", "a search for a step's saddles with the learned potential PET-MAD (77 atoms): 375 s on 16 vCPUs (Intel Xeon).", "rev-vdW-DF2 search for a saddle and its ends in our DFT code, with the learned potential PET-MAD choosing the steps (77 atoms): 1,833 s on 16 vCPUs (Intel Xeon).", "rev-vdW-DF2 relaxation of a slab in our DFT code (72 atoms): 37 s on 16 vCPUs (AMD EPYC).", "rev-vdW-DF2 single point on a slab in our DFT code, with a search for lower electronic states, 3 runs (72 to 77 atoms): 23 to 392 s each on 16 vCPUs (AMD EPYC).", "r²SCAN+rVV10 single point on a slab in our DFT code, with a search for lower electronic states, 2 runs (72 to 77 atoms): 120 to 261 s each on 16 vCPUs (AMD EPYC, Intel Xeon).", "optB88-vdW single point on a slab in our DFT code, with a search for lower electronic states, 2 runs (72 to 77 atoms): 48 to 76 s each on 16 vCPUs (AMD EPYC).", "RPBE single point on a slab in our DFT code, with a search for lower electronic states, 2 runs (72 to 77 atoms): 37 to 133 s each on 16 vCPUs (AMD EPYC, Intel Xeon).", "searches for saddles and their ends with a learned potential, and not DFT (77 atoms): 16 s on one shared H100.", "rev-vdW-DF2 force constants of an adsorbate by finite differences in our DFT code (77 atoms): 833 s on 16 vCPUs (AMD EPYC)."]}